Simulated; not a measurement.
{"material": "amorphous Ta₀.₆Ti₀.₄O₂.₃ on 4H-SiC", "family": "amorphous insulators on GaN and silicon carbide", "design": {"channel": "4H-SiC", "host": "Ta", "guest": "Ti", "share": 0.4, "nitrogen": 0}, "what": "one periodic stack of amorphous Ta₀.₆Ti₀.₄O₂.₃ and 4H-SiC(0001), with two interfaces", "formula": "Ta18Ti12C120H24O81Si120", "method": "Quenched from the melt with the learned potential PET-MAD, and partly relaxed in r²SCAN with the channel's inner planes held. The barriers use this stack's line-up, HSE06 edges for the channel, and dielectric-dependent PBE0 edges for the vibrating glass. The channel is two mirrored halves, whose backs are capped with hydrogen and face each other across a gap.", "check_against_measurements": {"summary": "Barriers for holes were compared with 18 photoemission values from three groups, mostly of simple oxides on GaN. A change of insulator within one group's values was 0.63 eV off, against 1.03 eV for predicting no change, but among the metal oxides alone it was hardly better than predicting no change. Barriers for electrons failed the same check (1.6 eV off, no better than no change), and oxynitrides, the interface's own dipole and the other properties are unchecked.", "properties": {"barrier for holes": {"bar": "missed, with an error in a change of 0.63 eV, where 0.5 was allowed and predicting no change gives 1.03", "least_change_taken_as_resolved": "0.65 eV"}}, "failed": {"barrier for electrons": "an error in a change of 1.63 eV, against a bar of 0.50 and 1.60 for predicting no change"}}, "caveats": ["The hybrid's gaps of these glasses can miss those of real films by about 2 eV either way. Silica's is 9.9 eV against a measured 8.9 (Afanas'ev and Stesmans, 2000), and MgO's barriers on GaN are 2.3 eV for holes and 0.1 for electrons, against a measured 1.2 and 2.8 (Supardan and colleagues, 2019)."], "caution": "Some of these results are doubtful; see the notes after them.", "quench_ps": 13.8, "barriers_ev": {"electrons": 0.034, "holes": 2.13}, "r2scan_gap_at_one_k_point_ev": 1.371, "largest_force_left_ev_angstrom": 0.06, "structure_from_learned_potential": {"lattice_angstrom": [[9.228, 5.328, 0.0], [-9.228, 5.328, 0.0], [0.0, 0.0, 45.981]], "sites_fractional": [["Si", 0.9956, 0.5, 0.5961], ["Si", 0.1673, 0.8377, 0.5959], ["Si", 0.0037, 0.0027, 0.5956], ["Si", 0.1695, 0.3376, 0.5964], ["Si", 0.3329, 0.6726, 0.5956], ["Si", 0.3349, 0.1707, 0.5967], ["Si", 0.5022, 0.5084, 0.5959], ["Si", 0.6656, 0.8389, 0.5949], ["Si", 0.4996, 0.0046, 0.5951], ["Si", 0.6666, 0.3374, 0.5968], ["Si", 0.8311, 0.6716, 0.5955], ["Si", 0.8322, 0.1664, 0.5974], ["C", 0.1639, 0.6682, 0.5828], ["C", 0.3332, 0.0036, 0.5819], ["C", 0.1689, 0.1704, 0.5825], ["C", 0.3341, 0.5055, 0.5827], ["C", 0.4993, 0.8378, 0.5816], ["C", 0.5003, 0.3383, 0.5832], ["C", 0.6667, 0.6725, 0.5813], ["C", 0.8357, 0.0033, 0.5827], ["C", 0.6681, 0.1704, 0.5827], ["C", 0.8312, 0.5035, 0.5826], ["C", 0.0006, 0.835, 0.5822], ["C", 0.9991, 0.3337, 0.5833], ["Si", 0.1659, 0.6668, 0.5414], ["Si", 0.3332, 0.0007, 0.5411], ["Si", 0.1672, 0.1673, 0.5414], ["Si", 0.3335, 0.501, 0.5414], ["Si", 0.4998, 0.8339, 0.5409], ["Si", 0.5, 0.3341, 0.5417], ["Si", 0.6666, 0.6675, 0.5409], ["Si", 0.8339, 0.0008, 0.5414], ["Si", 0.6671, 0.1674, 0.5415], ["Si", 0.8326, 0.5004, 0.5414], ["Si", 0.0001, 0.8334, 0.5412], ["Si", 0.9995, 0.3329, 0.5417], ["C", 0.1667, 0.5, 0.5277], ["C", 0.3333, 0.8333, 0.5277], ["C", 0.1667, 1.0, 0.5277], ["C", 0.3333, 0.3333, 0.5277], ["C", 0.5, 0.6667, 0.5277], ["C", 0.5, 0.1667, 0.5277], ["C", 0.6667, 0.5, 0.5277], ["C", 0.8333, 0.8333, 0.5277], ["C", 0.6667, 1.0, 0.5277], ["C", 0.8333, 0.3333, 0.5277], ["C", 0.0, 0.6667, 0.5277], ["C", 0.0, 0.1667, 0.5277], ["Si", 0.1667, 0.5, 0.4865], ["Si", 0.3333, 0.8333, 0.4865], ["Si", 0.1667, 1.0, 0.4865], ["Si", 0.3333, 0.3333, 0.4865], ["Si", 0.5, 0.6667, 0.4865], ["Si", 0.5, 0.1667, 0.4865], ["Si", 0.6667, 0.5, 0.4865], ["Si", 0.8333, 0.8333, 0.4865], ["Si", 0.6667, 1.0, 0.4865], ["Si", 0.8333, 0.3333, 0.4865], ["Si", 0.0, 0.6667, 0.4865], ["Si", 0.0, 0.1667, 0.4865], ["C", 0.1667, 0.6667, 0.4728], ["C", 0.3333, 0.0, 0.4728], ["C", 0.1667, 0.1667, 0.4728], ["C", 0.3333, 0.5, 0.4728], ["C", 0.5, 0.8333, 0.4728], ["C", 0.5, 0.3333, 0.4728], ["C", 0.6667, 0.6667, 0.4728], ["C", 0.8333, 0.0, 0.4728], ["C", 0.6667, 0.1667, 0.4728], ["C", 0.8333, 0.5, 0.4728], ["C", 0.0, 0.8333, 0.4728], ["C", 0.0, 0.3333, 0.4728], ["Si", 0.1667, 0.6667, 0.4317], ["Si", 0.3333, 0.0, 0.4317], ["Si", 0.1667, 0.1667, 0.4317], ["Si", 0.3333, 0.5, 0.4317], ["Si", 0.5, 0.8333, 0.4317], ["Si", 0.5, 0.3333, 0.4317], ["Si", 0.6667, 0.6667, 0.4317], ["Si", 0.8333, 0.0, 0.4317], ["Si", 0.6667, 0.1667, 0.4317], ["Si", 0.8333, 0.5, 0.4317], ["Si", 0.0, 0.8333, 0.4317], ["Si", 0.0, 0.3333, 0.4317], ["C", 1.0, 0.5, 0.4181], ["C", 0.1667, 0.8333, 0.4181], ["C", 0.0, 0.0, 0.4181], ["C", 0.1667, 0.3333, 0.4181], ["C", 0.3333, 0.6667, 0.4181], ["C", 0.3333, 0.1667, 0.4181], ["C", 0.5, 0.5, 0.4181], ["C", 0.6667, 0.8333, 0.4181], ["C", 0.5, 1.0, 0.4181], ["C", 0.6667, 0.3333, 0.4181], ["C", 0.8333, 0.6667, 0.4181], ["C", 0.8333, 0.1667, 0.4181], ["Si", 1.0, 0.5, 0.377], ["Si", 0.1667, 0.8333, 0.377], ["Si", 0.0, 0.0, 0.377], ["Si", 0.1667, 0.3333, 0.377], ["Si", 0.3333, 0.6667, 0.377], ["Si", 0.3333, 0.1667, 0.377], ["Si", 0.5, 0.5, 0.377], ["Si", 0.6667, 0.8333, 0.377], ["Si", 0.5, 1.0, 0.377], ["Si", 0.6667, 0.3333, 0.377], ["Si", 0.8333, 0.6667, 0.377], ["Si", 0.8333, 0.1667, 0.377], ["C", 0.1667, 0.6667, 0.3632], ["C", 0.3333, 0.0, 0.3632], ["C", 0.1667, 0.1667, 0.3632], ["C", 0.3333, 0.5, 0.3632], ["C", 0.5, 0.8333, 0.3632], ["C", 0.5, 0.3333, 0.3632], ["C", 0.6667, 0.6667, 0.3632], ["C", 0.8333, 0.0, 0.3632], ["C", 0.6667, 0.1667, 0.3632], ["C", 0.8333, 0.5, 0.3632], ["C", 0.0, 0.8333, 0.3632], ["C", 0.0, 0.3333, 0.3632], ["H", 0.1667, 0.6667, 0.34], ["H", 0.3333, 0.0, 0.34], ["H", 0.1667, 0.1667, 0.34], ["H", 0.3333, 0.5, 0.34], ["H", 0.5, 0.8333, 0.34], ["H", 0.5, 0.3333, 0.34], ["H", 0.6667, 0.6667, 0.34], ["H", 0.8333, 0.0, 0.34], ["H", 0.6667, 0.1667, 0.34], ["H", 0.8333, 0.5, 0.34], ["H", 0.0, 0.8333, 0.34], ["H", 0.0, 0.3333, 0.34], ["Si", 0.0005, 0.5007, 0.0012], ["Si", 0.1643, 0.8312, 0.9999], ["Si", 0.0035, 0.0007, 0.9998], ["Si", 0.1686, 0.3394, 0.9999], ["Si", 0.3389, 0.6707, 0.9983], ["Si", 0.3315, 0.1657, 0.0003], ["Si", 0.5021, 0.5022, 0.001], ["Si", 0.6684, 0.8372, 0.9992], ["Si", 0.5027, 0.0057, 0.9995], ["Si", 0.665, 0.3348, 0.9999], ["Si", 0.8341, 0.6668, 0.0004], ["Si", 0.8422, 0.1764, 0.997], ["C", 0.1697, 0.6679, 0.0129], ["C", 0.3321, 0.999, 0.0135], ["C", 0.1676, 0.1704, 0.0133], ["C", 0.3357, 0.5039, 0.0135], ["C", 0.5021, 0.8376, 0.013], ["C", 0.4984, 0.3326, 0.014], ["C", 0.6694, 0.6707, 0.0137], ["C", 0.8366, 0.005, 0.0116], ["C", 0.6718, 0.1705, 0.0126], ["C", 0.8328, 0.5001, 0.0139], ["C", 0.0001, 0.8331, 0.0142], ["C", 0.0024, 0.3365, 0.0142], ["Si", 0.1677, 0.6671, 0.0544], ["Si", 0.333, 0.9995, 0.0546], ["Si", 0.1669, 0.1675, 0.0545], ["Si", 0.3335, 0.5009, 0.0545], ["Si", 0.5002, 0.834, 0.0543], ["Si", 0.4995, 0.3329, 0.0549], ["Si", 0.6673, 0.6677, 0.0547], ["Si", 0.8338, 0.0013, 0.0538], ["Si", 0.6682, 0.1674, 0.0541], ["Si", 0.833, 0.4997, 0.0548], ["Si", 0.9999, 0.8332, 0.0549], ["Si", 0.9999, 0.3334, 0.0548], ["C", 0.1667, 0.5, 0.0683], ["C", 0.3333, 0.8333, 0.0683], ["C", 0.1667, 1.0, 0.0683], ["C", 0.3333, 0.3333, 0.0683], ["C", 0.5, 0.6667, 0.0683], ["C", 0.5, 0.1667, 0.0683], ["C", 0.6667, 0.5, 0.0683], ["C", 0.8333, 0.8333, 0.0683], ["C", 0.6667, 1.0, 0.0683], ["C", 0.8333, 0.3333, 0.0683], ["C", 0.0, 0.6667, 0.0683], ["C", 0.0, 0.1667, 0.0683], ["Si", 0.1667, 0.5, 0.1095], ["Si", 0.3333, 0.8333, 0.1095], ["Si", 0.1667, 1.0, 0.1095], ["Si", 0.3333, 0.3333, 0.1095], ["Si", 0.5, 0.6667, 0.1095], ["Si", 0.5, 0.1667, 0.1095], ["Si", 0.6667, 0.5, 0.1095], ["Si", 0.8333, 0.8333, 0.1095], ["Si", 0.6667, 1.0, 0.1095], ["Si", 0.8333, 0.3333, 0.1095], ["Si", 0.0, 0.6667, 0.1095], ["Si", 0.0, 0.1667, 0.1095], ["C", 0.1667, 0.6667, 0.1232], ["C", 0.3333, 0.0, 0.1232], ["C", 0.1667, 0.1667, 0.1232], ["C", 0.3333, 0.5, 0.1232], ["C", 0.5, 0.8333, 0.1232], ["C", 0.5, 0.3333, 0.1232], ["C", 0.6667, 0.6667, 0.1232], ["C", 0.8333, 0.0, 0.1232], ["C", 0.6667, 0.1667, 0.1232], ["C", 0.8333, 0.5, 0.1232], ["C", 0.0, 0.8333, 0.1232], ["C", 0.0, 0.3333, 0.1232], ["Si", 0.1667, 0.6667, 0.1643], ["Si", 0.3333, 0.0, 0.1643], ["Si", 0.1667, 0.1667, 0.1643], ["Si", 0.3333, 0.5, 0.1643], ["Si", 0.5, 0.8333, 0.1643], ["Si", 0.5, 0.3333, 0.1643], ["Si", 0.6667, 0.6667, 0.1643], ["Si", 0.8333, 0.0, 0.1643], ["Si", 0.6667, 0.1667, 0.1643], ["Si", 0.8333, 0.5, 0.1643], ["Si", 0.0, 0.8333, 0.1643], ["Si", 0.0, 0.3333, 0.1643], ["C", 1.0, 0.5, 0.1778], ["C", 0.1667, 0.8333, 0.1778], ["C", 0.0, 0.0, 0.1778], ["C", 0.1667, 0.3333, 0.1778], ["C", 0.3333, 0.6667, 0.1778], ["C", 0.3333, 0.1667, 0.1778], ["C", 0.5, 0.5, 0.1778], ["C", 0.6667, 0.8333, 0.1778], ["C", 0.5, 1.0, 0.1778], ["C", 0.6667, 0.3333, 0.1778], ["C", 0.8333, 0.6667, 0.1778], ["C", 0.8333, 0.1667, 0.1778], ["Si", 1.0, 0.5, 0.219], ["Si", 0.1667, 0.8333, 0.219], ["Si", 0.0, 0.0, 0.219], ["Si", 0.1667, 0.3333, 0.219], ["Si", 0.3333, 0.6667, 0.219], ["Si", 0.3333, 0.1667, 0.219], ["Si", 0.5, 0.5, 0.219], ["Si", 0.6667, 0.8333, 0.219], ["Si", 0.5, 1.0, 0.219], ["Si", 0.6667, 0.3333, 0.219], ["Si", 0.8333, 0.6667, 0.219], ["Si", 0.8333, 0.1667, 0.219], ["C", 0.1667, 0.6667, 0.2327], ["C", 0.3333, 0.0, 0.2327], ["C", 0.1667, 0.1667, 0.2327], ["C", 0.3333, 0.5, 0.2327], ["C", 0.5, 0.8333, 0.2327], ["C", 0.5, 0.3333, 0.2327], ["C", 0.6667, 0.6667, 0.2327], ["C", 0.8333, 0.0, 0.2327], ["C", 0.6667, 0.1667, 0.2327], ["C", 0.8333, 0.5, 0.2327], ["C", 0.0, 0.8333, 0.2327], ["C", 0.0, 0.3333, 0.2327], ["H", 0.1667, 0.6667, 0.256], ["H", 0.3333, 0.0, 0.256], ["H", 0.1667, 0.1667, 0.256], ["H", 0.3333, 0.5, 0.256], ["H", 0.5, 0.8333, 0.256], ["H", 0.5, 0.3333, 0.256], ["H", 0.6667, 0.6667, 0.256], ["H", 0.8333, 0.0, 0.256], ["H", 0.6667, 0.1667, 0.256], ["H", 0.8333, 0.5, 0.256], ["H", 0.0, 0.8333, 0.256], ["H", 0.0, 0.3333, 0.256], ["O", 0.3107, 0.6605, 0.8797], ["Ti", 0.4476, 0.6023, 0.8086], ["O", 0.3324, 0.6972, 0.631], ["O", 0.5646, 0.632, 0.9161], ["O", 0.3657, 0.2722, 0.7333], ["O", 0.8146, 0.2217, 0.8311], ["O", 0.6461, 0.3335, 0.9644], ["O", 0.0379, 0.3706, 0.6791], ["O", 0.2855, 0.8799, 0.8664], ["O", 0.9867, 0.6465, 0.844], ["O", 0.1391, 0.2476, 0.8575], ["Ti", 0.1937, 0.3422, 0.6711], ["O", 0.6279, 0.6573, 0.7965], ["O", 0.5013, 0.3338, 0.919], ["O", 0.3404, 0.1671, 0.6324], ["Ti", 0.8211, 0.8027, 0.7071], ["O", 0.1797, 0.8527, 0.6318], ["O", 0.1878, 0.7086, 0.6827], ["O", 0.8168, 0.6828, 0.6311], ["Ta", 0.9634, 0.6321, 0.9345], ["O", 0.8735, 0.2098, 0.9618], ["O", 0.1516, 0.1533, 0.6802], ["O", 0.828, 0.1146, 0.697], ["Ta", 0.5113, 0.1739, 0.9369], ["O", 0.6722, 0.1843, 0.6735], ["O", 0.6569, 0.4239, 0.7408], ["Ta", 0.1392, 0.9938, 0.6619], ["Ta", 0.8487, 0.1167, 0.7359], ["O", 0.543, 0.8215, 0.8404], ["O", 0.5106, 0.5078, 0.9661], ["Ti", 0.6971, 0.015, 0.6642], ["O", 0.4092, 0.5168, 0.7399], ["Ta", 0.4609, 0.8979, 0.7659], ["Ti", 0.7743, 0.7987, 0.7737], ["O", 0.1023, 0.8544, 0.7363], ["Ta", 0.1104, 0.8379, 0.8508], ["O", 0.1443, 0.8203, 0.9639], ["O", 0.3623, 0.4507, 0.6869], ["O", 0.6318, 0.9646, 0.7443], ["Ta", 0.2284, 0.4679, 0.868], ["O", 0.3568, 0.6799, 0.9626], ["Ti", 0.8082, 0.4208, 0.759], ["O", 0.9992, 0.501, 0.9651], ["Ti", 0.4453, 0.8508, 0.8727], ["O", 0.7983, 0.2488, 0.7528], ["O", 0.0848, 0.4613, 0.8433], ["Ti", 0.5149, 0.7463, 0.9368], ["O", 0.0206, 0.5107, 0.9147], ["O", 0.3373, 0.038, 0.9176], ["O", 0.3001, 0.7585, 0.7379], ["Ta", 0.1515, 0.9533, 0.7748], ["O", 0.3408, 0.986, 0.7664], ["O", 0.8211, 0.1523, 0.6333], ["O", 0.8773, 0.9487, 0.738], ["O", 0.5812, 0.0573, 0.8606], ["Ta", 0.0051, 0.0982, 0.8783], ["Ta", 0.8725, 0.3707, 0.6644], ["O", 0.9226, 0.2135, 0.9029], ["O", 0.056, 0.8098, 0.9132], ["Ta", 0.3398, 0.8376, 0.658], ["O", 0.5063, 0.0293, 0.9643], ["O", 0.0107, 0.9376, 0.8615], ["O", 0.6735, 0.6107, 0.6878], ["O", 0.5119, 0.8879, 0.678], ["O", 0.6586, 0.1881, 0.9124], ["O", 0.8766, 0.502, 0.688], ["Ta", 0.758, 0.1965, 0.878], ["O", 0.6616, 0.8438, 0.6307], ["O", 0.7066, 0.6868, 0.7384], ["O", 0.4948, 0.0034, 0.6309], ["Ta", 0.0327, 0.3576, 0.9355], ["O", 0.5159, 0.321, 0.6854], ["O", 0.0595, 0.2593, 0.741], ["O", 0.9961, 0.8489, 0.6855], ["O", 0.3914, 0.5155, 0.845], ["Ta", 0.5254, 0.4609, 0.7177], ["O", 0.1614, 0.354, 0.9645], ["O", 0.5246, 0.873, 0.9089], ["O", 0.6597, 0.836, 0.9636], ["Ta", 0.6895, 0.0106, 0.8245], ["O", 0.7502, 0.8687, 0.6793], ["Ta", 0.2549, 0.3305, 0.7552], ["O", 0.8352, 0.6521, 0.9648], ["O", 0.1786, 0.9169, 0.8144], ["O", 0.5204, 0.5377, 0.6313], ["O", 0.7921, 0.5518, 0.9149], ["O", 0.8369, 0.453, 0.7978], ["Ti", 0.5096, 0.2022, 0.66], ["O", 0.1887, 0.4001, 0.908], ["O", 0.3236, 0.1455, 0.9644], ["O", 0.8126, 0.0352, 0.8634], ["Ti", 0.6151, 0.5103, 0.9337], ["O", 0.1845, 0.3442, 0.6313], ["O", 0.6645, 0.3338, 0.6325], ["Ti", 0.9062, 0.44, 0.8339], ["O", 0.781, 0.9576, 0.7958], ["O", 0.3273, 0.0088, 0.6748], ["Ta", 0.1248, 0.7043, 0.7218], ["O", 0.0257, 0.9954, 0.965], ["O", 0.0979, 0.0874, 0.9124], ["Ta", 0.1599, 0.9866, 0.9373], ["O", 0.31, 0.4289, 0.791], ["O", 0.022, 0.9986, 0.6308], ["O", 0.8006, 0.3838, 0.868], ["O", 0.5616, 0.0235, 0.7982], ["O", 0.1747, 0.1341, 0.7746], ["O", 0.4123, 0.7319, 0.7877], ["Ti", 0.671, 0.6837, 0.6514], ["O", 0.989, 0.5478, 0.7433], ["O", 0.944, 0.8158, 0.7825], ["O", 0.9746, 0.4871, 0.6311]]}, "structure_after_r2scan": {"lattice_angstrom": [[9.228, 5.328, 0.0], [-9.228, 5.328, 0.0], [0.0, 0.0, 45.981]], "sites_fractional": [["Si", 0.996, 0.4965, 0.5961], ["Si", 0.167, 0.8346, 0.5957], ["Si", 0.0037, 0.0005, 0.5957], ["Si", 0.1703, 0.3353, 0.596], ["Si", 0.3332, 0.6698, 0.5955], ["Si", 0.3353, 0.1676, 0.5967], ["Si", 0.5013, 0.5046, 0.5957], ["Si", 0.6661, 0.8362, 0.5954], ["Si", 0.5004, 0.0015, 0.5957], ["Si", 0.6667, 0.334, 0.5969], ["Si", 0.8313, 0.6686, 0.5954], ["Si", 0.8331, 0.1645, 0.5976], ["C", 0.1636, 0.6655, 0.583], ["C", 0.3336, 0.0007, 0.5822], ["C", 0.169, 0.168, 0.5826], ["C", 0.3343, 0.5033, 0.5825], ["C", 0.5001, 0.8354, 0.5819], ["C", 0.5007, 0.3356, 0.5832], ["C", 0.6667, 0.6698, 0.5816], ["C", 0.8357, 0.0011, 0.5831], ["C", 0.6682, 0.1679, 0.583], ["C", 0.8319, 0.5009, 0.5829], ["C", 0.0004, 0.8329, 0.5823], ["C", 0.0, 0.3316, 0.5833], ["Si", 0.1657, 0.6662, 0.5414], ["Si", 0.3334, 0.0002, 0.5413], ["Si", 0.1673, 0.1669, 0.5414], ["Si", 0.3336, 0.5007, 0.5413], ["Si", 0.5, 0.8337, 0.5411], ["Si", 0.5, 0.3335, 0.5417], ["Si", 0.6665, 0.6673, 0.5409], ["Si", 0.8339, 0.0004, 0.5415], ["Si", 0.6671, 0.1669, 0.5416], ["Si", 0.8327, 0.5, 0.5415], ["Si", 0.0001, 0.833, 0.5412], ["Si", 0.9996, 0.3324, 0.5417], ["C", 0.1667, 0.5, 0.5277], ["C", 0.3333, 0.8333, 0.5277], ["C", 0.1667, 1.0, 0.5277], ["C", 0.3333, 0.3333, 0.5277], ["C", 0.5, 0.6667, 0.5277], ["C", 0.5, 0.1667, 0.5277], ["C", 0.6667, 0.5, 0.5277], ["C", 0.8333, 0.8333, 0.5277], ["C", 0.6667, 1.0, 0.5277], ["C", 0.8333, 0.3333, 0.5277], ["C", 0.0, 0.6667, 0.5277], ["C", 0.0, 0.1667, 0.5277], ["Si", 0.1667, 0.5, 0.4865], ["Si", 0.3333, 0.8333, 0.4865], ["Si", 0.1667, 1.0, 0.4865], ["Si", 0.3333, 0.3333, 0.4865], ["Si", 0.5, 0.6667, 0.4865], ["Si", 0.5, 0.1667, 0.4865], ["Si", 0.6667, 0.5, 0.4865], ["Si", 0.8333, 0.8333, 0.4865], ["Si", 0.6667, 1.0, 0.4865], ["Si", 0.8333, 0.3333, 0.4865], ["Si", 0.0, 0.6667, 0.4865], ["Si", 0.0, 0.1667, 0.4865], ["C", 0.1667, 0.6667, 0.4728], ["C", 0.3333, 0.0, 0.4728], ["C", 0.1667, 0.1667, 0.4728], ["C", 0.3333, 0.5, 0.4728], ["C", 0.5, 0.8333, 0.4728], ["C", 0.5, 0.3333, 0.4728], ["C", 0.6667, 0.6667, 0.4728], ["C", 0.8333, 0.0, 0.4728], ["C", 0.6667, 0.1667, 0.4728], ["C", 0.8333, 0.5, 0.4728], ["C", 0.0, 0.8333, 0.4728], ["C", 0.0, 0.3333, 0.4728], ["Si", 0.1667, 0.6667, 0.4317], ["Si", 0.3333, 0.0, 0.4317], ["Si", 0.1667, 0.1667, 0.4317], ["Si", 0.3333, 0.5, 0.4317], ["Si", 0.5, 0.8333, 0.4317], ["Si", 0.5, 0.3333, 0.4317], ["Si", 0.6667, 0.6667, 0.4317], ["Si", 0.8333, 0.0, 0.4317], ["Si", 0.6667, 0.1667, 0.4317], ["Si", 0.8333, 0.5, 0.4317], ["Si", 0.0, 0.8333, 0.4317], ["Si", 0.0, 0.3333, 0.4317], ["C", 1.0, 0.5, 0.4181], ["C", 0.1667, 0.8333, 0.4181], ["C", 0.0, 0.0, 0.4181], ["C", 0.1667, 0.3333, 0.4181], ["C", 0.3333, 0.6667, 0.4181], ["C", 0.3333, 0.1667, 0.4181], ["C", 0.5, 0.5, 0.4181], ["C", 0.6667, 0.8333, 0.4181], ["C", 0.5, 1.0, 0.4181], ["C", 0.6667, 0.3333, 0.4181], ["C", 0.8333, 0.6667, 0.4181], ["C", 0.8333, 0.1667, 0.4181], ["Si", 1.0, 0.5, 0.377], ["Si", 0.1667, 0.8333, 0.377], ["Si", 0.0, 0.0, 0.377], ["Si", 0.1667, 0.3333, 0.377], ["Si", 0.3333, 0.6667, 0.377], ["Si", 0.3333, 0.1667, 0.377], ["Si", 0.5, 0.5, 0.377], ["Si", 0.6667, 0.8333, 0.377], ["Si", 0.5, 1.0, 0.377], ["Si", 0.6667, 0.3333, 0.377], ["Si", 0.8333, 0.6667, 0.377], ["Si", 0.8333, 0.1667, 0.377], ["C", 0.1667, 0.6667, 0.3632], ["C", 0.3333, 0.0, 0.3632], ["C", 0.1667, 0.1667, 0.3632], ["C", 0.3333, 0.5, 0.3632], ["C", 0.5, 0.8333, 0.3632], ["C", 0.5, 0.3333, 0.3632], ["C", 0.6667, 0.6667, 0.3632], ["C", 0.8333, 0.0, 0.3632], ["C", 0.6667, 0.1667, 0.3632], ["C", 0.8333, 0.5, 0.3632], ["C", 0.0, 0.8333, 0.3632], ["C", 0.0, 0.3333, 0.3632], ["H", 0.1667, 0.6667, 0.34], ["H", 0.3333, 0.0, 0.34], ["H", 0.1667, 0.1667, 0.34], ["H", 0.3333, 0.5, 0.34], ["H", 0.5, 0.8333, 0.34], ["H", 0.5, 0.3333, 0.34], ["H", 0.6667, 0.6667, 0.34], ["H", 0.8333, 0.0, 0.34], ["H", 0.6667, 0.1667, 0.34], ["H", 0.8333, 0.5, 0.34], ["H", 0.0, 0.8333, 0.34], ["H", 0.0, 0.3333, 0.34], ["Si", 0.9982, 0.4965, 0.0013], ["Si", 0.1628, 0.828, 0.0007], ["Si", 0.0014, 0.9967, 0.0], ["Si", 0.1655, 0.3349, 0.9997], ["Si", 0.3355, 0.6659, 0.9989], ["Si", 0.3285, 0.1612, 0.0003], ["Si", 0.4996, 0.4994, 0.0007], ["Si", 0.6659, 0.8329, 0.9992], ["Si", 0.4997, 0.001, 0.0002], ["Si", 0.662, 0.3306, 0.9997], ["Si", 0.8327, 0.6628, 0.0005], ["Si", 0.838, 0.1709, 0.9977], ["C", 0.1672, 0.664, 0.0131], ["C", 0.3305, 0.9962, 0.0139], ["C", 0.1655, 0.1671, 0.0132], ["C", 0.333, 0.4994, 0.0134], ["C", 0.5, 0.8338, 0.0131], ["C", 0.496, 0.3299, 0.0135], ["C", 0.6676, 0.6671, 0.0135], ["C", 0.8342, 0.0007, 0.0116], ["C", 0.6691, 0.167, 0.0127], ["C", 0.8305, 0.496, 0.0138], ["C", 0.998, 0.8298, 0.0143], ["C", 1.0, 0.3324, 0.0142], ["Si", 0.1673, 0.6663, 0.0545], ["Si", 0.3326, 0.9991, 0.0548], ["Si", 0.1666, 0.1671, 0.0545], ["Si", 0.333, 0.4998, 0.0545], ["Si", 0.4998, 0.8333, 0.0544], ["Si", 0.4989, 0.3324, 0.0546], ["Si", 0.6672, 0.6671, 0.0546], ["Si", 0.8333, 0.0003, 0.0539], ["Si", 0.6678, 0.167, 0.0542], ["Si", 0.8324, 0.4988, 0.0548], ["Si", 0.9994, 0.8325, 0.0549], ["Si", 0.9997, 0.3328, 0.0548], ["C", 0.1667, 0.5, 0.0683], ["C", 0.3333, 0.8333, 0.0683], ["C", 0.1667, 1.0, 0.0683], ["C", 0.3333, 0.3333, 0.0683], ["C", 0.5, 0.6667, 0.0683], ["C", 0.5, 0.1667, 0.0683], ["C", 0.6667, 0.5, 0.0683], ["C", 0.8333, 0.8333, 0.0683], ["C", 0.6667, 1.0, 0.0683], ["C", 0.8333, 0.3333, 0.0683], ["C", 0.0, 0.6667, 0.0683], ["C", 0.0, 0.1667, 0.0683], ["Si", 0.1667, 0.5, 0.1095], ["Si", 0.3333, 0.8333, 0.1095], ["Si", 0.1667, 1.0, 0.1095], ["Si", 0.3333, 0.3333, 0.1095], ["Si", 0.5, 0.6667, 0.1095], ["Si", 0.5, 0.1667, 0.1095], ["Si", 0.6667, 0.5, 0.1095], ["Si", 0.8333, 0.8333, 0.1095], ["Si", 0.6667, 1.0, 0.1095], ["Si", 0.8333, 0.3333, 0.1095], ["Si", 0.0, 0.6667, 0.1095], ["Si", 0.0, 0.1667, 0.1095], ["C", 0.1667, 0.6667, 0.1232], ["C", 0.3333, 0.0, 0.1232], ["C", 0.1667, 0.1667, 0.1232], ["C", 0.3333, 0.5, 0.1232], ["C", 0.5, 0.8333, 0.1232], ["C", 0.5, 0.3333, 0.1232], ["C", 0.6667, 0.6667, 0.1232], ["C", 0.8333, 0.0, 0.1232], ["C", 0.6667, 0.1667, 0.1232], ["C", 0.8333, 0.5, 0.1232], ["C", 0.0, 0.8333, 0.1232], ["C", 0.0, 0.3333, 0.1232], ["Si", 0.1667, 0.6667, 0.1643], ["Si", 0.3333, 0.0, 0.1643], ["Si", 0.1667, 0.1667, 0.1643], ["Si", 0.3333, 0.5, 0.1643], ["Si", 0.5, 0.8333, 0.1643], ["Si", 0.5, 0.3333, 0.1643], ["Si", 0.6667, 0.6667, 0.1643], ["Si", 0.8333, 0.0, 0.1643], ["Si", 0.6667, 0.1667, 0.1643], ["Si", 0.8333, 0.5, 0.1643], ["Si", 0.0, 0.8333, 0.1643], ["Si", 0.0, 0.3333, 0.1643], ["C", 1.0, 0.5, 0.1778], ["C", 0.1667, 0.8333, 0.1778], ["C", 0.0, 0.0, 0.1778], ["C", 0.1667, 0.3333, 0.1778], ["C", 0.3333, 0.6667, 0.1778], ["C", 0.3333, 0.1667, 0.1778], ["C", 0.5, 0.5, 0.1778], ["C", 0.6667, 0.8333, 0.1778], ["C", 0.5, 1.0, 0.1778], ["C", 0.6667, 0.3333, 0.1778], ["C", 0.8333, 0.6667, 0.1778], ["C", 0.8333, 0.1667, 0.1778], ["Si", 1.0, 0.5, 0.219], ["Si", 0.1667, 0.8333, 0.219], ["Si", 0.0, 0.0, 0.219], ["Si", 0.1667, 0.3333, 0.219], ["Si", 0.3333, 0.6667, 0.219], ["Si", 0.3333, 0.1667, 0.219], ["Si", 0.5, 0.5, 0.219], ["Si", 0.6667, 0.8333, 0.219], ["Si", 0.5, 1.0, 0.219], ["Si", 0.6667, 0.3333, 0.219], ["Si", 0.8333, 0.6667, 0.219], ["Si", 0.8333, 0.1667, 0.219], ["C", 0.1667, 0.6667, 0.2327], ["C", 0.3333, 0.0, 0.2327], ["C", 0.1667, 0.1667, 0.2327], ["C", 0.3333, 0.5, 0.2327], ["C", 0.5, 0.8333, 0.2327], ["C", 0.5, 0.3333, 0.2327], ["C", 0.6667, 0.6667, 0.2327], ["C", 0.8333, 0.0, 0.2327], ["C", 0.6667, 0.1667, 0.2327], ["C", 0.8333, 0.5, 0.2327], ["C", 0.0, 0.8333, 0.2327], ["C", 0.0, 0.3333, 0.2327], ["H", 0.1667, 0.6667, 0.256], ["H", 0.3333, 0.0, 0.256], ["H", 0.1667, 0.1667, 0.256], ["H", 0.3333, 0.5, 0.256], ["H", 0.5, 0.8333, 0.256], ["H", 0.5, 0.3333, 0.256], ["H", 0.6667, 0.6667, 0.256], ["H", 0.8333, 0.0, 0.256], ["H", 0.6667, 0.1667, 0.256], ["H", 0.8333, 0.5, 0.256], ["H", 0.0, 0.8333, 0.256], ["H", 0.0, 0.3333, 0.256], ["O", 0.2801, 0.62, 0.8769], ["Ti", 0.4063, 0.5191, 0.8044], ["O", 0.3319, 0.6906, 0.6309], ["O", 0.563, 0.6172, 0.9149], ["O", 0.3532, 0.2337, 0.7314], ["O", 0.7806, 0.1752, 0.8306], ["O", 0.6399, 0.325, 0.964], ["O", 0.0294, 0.3414, 0.6789], ["O", 0.2572, 0.8444, 0.866], ["O", 0.9572, 0.6015, 0.8445], ["O", 0.1115, 0.2073, 0.8567], ["Ti", 0.1986, 0.3335, 0.6703], ["O", 0.5943, 0.5936, 0.795], ["O", 0.4896, 0.3174, 0.9188], ["O", 0.3421, 0.1618, 0.6324], ["Ti", 0.8035, 0.7638, 0.7071], ["O", 0.1764, 0.8449, 0.6321], ["O", 0.1884, 0.6904, 0.6825], ["O", 0.8165, 0.6753, 0.6312], ["Ta", 0.952, 0.6116, 0.9347], ["O", 0.864, 0.1977, 0.962], ["O", 0.1588, 0.1503, 0.6803], ["O", 0.8033, 0.0757, 0.6989], ["Ta", 0.5009, 0.1584, 0.9373], ["O", 0.6766, 0.1782, 0.6737], ["O", 0.6407, 0.3892, 0.7405], ["Ta", 0.1362, 0.9846, 0.6618], ["Ta", 0.8164, 0.0639, 0.7378], ["O", 0.5222, 0.7856, 0.8434], ["O", 0.5065, 0.5091, 0.9655], ["Ti", 0.6871, 0.9938, 0.664], ["O", 0.3762, 0.4637, 0.7437], ["Ta", 0.4161, 0.8161, 0.7645], ["Ti", 0.734, 0.7461, 0.7739], ["O", 0.0447, 0.7584, 0.7347], ["Ta", 0.081, 0.7945, 0.8502], ["O", 0.145, 0.8156, 0.9647], ["O", 0.3645, 0.4451, 0.6882], ["O", 0.5932, 0.891, 0.745], ["Ta", 0.2028, 0.4278, 0.8663], ["O", 0.3498, 0.6678, 0.9633], ["Ti", 0.7751, 0.3614, 0.7602], ["O", 0.9944, 0.4909, 0.9653], ["Ti", 0.4184, 0.8135, 0.8736], ["O", 0.7485, 0.1791, 0.7558], ["O", 0.0586, 0.4171, 0.8409], ["Ti", 0.507, 0.7208, 0.9385], ["O", 0.0058, 0.4847, 0.9145], ["O", 0.3284, 0.0212, 0.9178], ["O", 0.2557, 0.6747, 0.737], ["Ta", 0.1083, 0.8765, 0.7721], ["O", 0.2942, 0.9021, 0.7636], ["O", 0.8252, 0.1544, 0.6338], ["O", 0.848, 0.8982, 0.7388], ["O", 0.5523, 0.0185, 0.8608], ["Ta", 0.9799, 0.0587, 0.8781], ["Ta", 0.8723, 0.3528, 0.6634], ["O", 0.9039, 0.1812, 0.9028], ["O", 0.0472, 0.7896, 0.9142], ["Ta", 0.3305, 0.8241, 0.6585], ["O", 0.5004, 0.0201, 0.965], ["O", 0.9868, 0.898, 0.8612], ["O", 0.6766, 0.5823, 0.6866], ["O", 0.5074, 0.8774, 0.6785], ["O", 0.6398, 0.1564, 0.9126], ["O", 0.9035, 0.4945, 0.6898], ["Ta", 0.7336, 0.1532, 0.8781], ["O", 0.6638, 0.8387, 0.6315], ["O", 0.6617, 0.6422, 0.7365], ["O", 0.4972, 0.9992, 0.6317], ["Ta", 0.0191, 0.3348, 0.9352], ["O", 0.5098, 0.3037, 0.6851], ["O", 0.0239, 0.2028, 0.7426], ["O", 0.9921, 0.8469, 0.6849], ["O", 0.3657, 0.4721, 0.8427], ["Ta", 0.5089, 0.4332, 0.7187], ["O", 0.154, 0.3437, 0.964], ["O", 0.4946, 0.8338, 0.9097], ["O", 0.6554, 0.8279, 0.9634], ["Ta", 0.6515, 0.9635, 0.8243], ["O", 0.7321, 0.8342, 0.6804], ["Ta", 0.2248, 0.2659, 0.7539], ["O", 0.8359, 0.6458, 0.9648], ["O", 0.1399, 0.861, 0.8123], ["O", 0.5146, 0.5278, 0.6313], ["O", 0.7814, 0.5296, 0.915], ["O", 0.8021, 0.4048, 0.7982], ["Ti", 0.5073, 0.1888, 0.6591], ["O", 0.1706, 0.369, 0.9065], ["O", 0.3177, 0.1362, 0.9643], ["O", 0.7848, 0.9957, 0.8643], ["Ti", 0.6055, 0.493, 0.9331], ["O", 0.1878, 0.3411, 0.6311], ["O", 0.6656, 0.3281, 0.6328], ["Ti", 0.8793, 0.3973, 0.834], ["O", 0.7469, 0.9044, 0.7966], ["O", 0.3242, 0.9975, 0.6747], ["Ta", 0.0774, 0.6171, 0.7194], ["O", 0.0217, 0.9886, 0.9651], ["O", 0.0794, 0.0575, 0.9116], ["Ta", 0.152, 0.9702, 0.938], ["O", 0.2734, 0.3313, 0.792], ["O", 0.0206, 0.9946, 0.6311], ["O", 0.7823, 0.3432, 0.8684], ["O", 0.5136, 0.9484, 0.7971], ["O", 0.1407, 0.0585, 0.7675], ["O", 0.3671, 0.6556, 0.789], ["Ti", 0.6676, 0.6667, 0.6516], ["O", 0.9586, 0.4653, 0.745], ["O", 0.8992, 0.7503, 0.781], ["O", 0.9753, 0.4758, 0.6315]]}, "definitions": "The barrier for holes is the channel's valence edge less the insulator's, and that for electrons is the insulator's conduction edge less the channel's. By our own rule, the glass's valence edge passes over one filled level for every 20 anions, which in oxides usually puts it 0.2 to 0.7 eV under the highest, and with nitrogen can put it further. Its conduction edge passes over up to as many empty levels that are spread over fewer than ten atoms.", "notes_on_the_results": {"known_limit": "Against 12 measured cases on GaN and SiC, ten of this method's conduction edges were within about 0.8 eV, as often high as low. MgO's was about 3 eV too low, and that of an oxide of Al and Ti 1.5 eV too high. So a change in the barrier for electrons between insulators was no better than predicting none. "}, "run_times": ["r²SCAN and HSE06 on the channel's crystal (8 atoms): 8 s on 16 vCPUs (Intel Xeon).", "melt, quench and vibrations of the glass with PET-MAD, 6 runs (99 atoms): 1,526 to 2,087 s each on 4 vCPUs (AMD EPYC).", "r²SCAN relaxation of the glass in the DFT code, 6 runs (99 atoms): 142 to 1,364 s each on 16 vCPUs (AMD EPYC, Intel Xeon).", "levels of the glass in the DFT code, once with HSE06 and twice with dielectric-dependent PBE0, 6 runs (99 atoms): 264 to 452 s each on 16 vCPUs (AMD EPYC, Intel Xeon).", "melt and quench of the insulator on the channel with PET-MAD, 10 runs (279 atoms): 849 to 2,182 s each on 16 vCPUs (AMD EPYC, Intel Xeon).", "r²SCAN relaxation of the stack in the DFT code, 10 runs (375 atoms): 175 to 497 s each on 16 vCPUs (AMD EPYC, Intel Xeon)."]}